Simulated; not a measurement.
{"title": "On GaF₃(01-12) at its fivefold site, one Ga atom takes 2 Me₂amd in exchange for the surface's halide", "sort": "ligand exchange", "process": "A model of a step in thermal atomic layer etching. Materials and reagents are varied systematically, so this pair needn't be a known or workable etch.", "surface": "GaF₃(01-12) at its fivefold site. The reacting atom is one of the top Ga atoms, chosen for its low coordination. It starts with 5 F as neighbours, of which no F is terminal.", "notation": "Each energy is that of its equation's right side less the left, so it's negative where energy is released. What isn't in square brackets is a gas. Me₂amd is N,N'-dimethylacetamidinate.", "series": [{"series": "On fluorides and fluorinated surfaces, a metal atom takes 2 Me₂amd in exchange for the surface's halide", "what_changes": "the surface", "here": "GaF₃(01-12) at its fivefold site"}, {"series": "On surfaces of GaF₃, a metal atom takes 2 Me₂amd in exchange for the surface's halide", "what_changes": "the face or the site", "here": "GaF₃(01-12) at its fivefold site"}, {"series": "On the fivefold site of the (01-12) face of a trifluoride of corner-sharing octahedra, a metal atom takes 2 Me₂amd in exchange for the surface's halide", "what_changes": "the compound", "here": "GaF₃"}, {"series": "On GaF₃(01-12) at its fivefold site, one Ga atom takes 2 of an anionic ligand in exchange for the surface's halide", "what_changes": "the ligand", "here": "Me₂amd"}, {"series": "On GaF₃(01-12) at its fivefold site, one Ga atom takes one Me₂amd after another", "what_changes": "their number", "here": 2}], "method": {"slab": "The slab was cut from the crystal, at r²SCAN+rVV10's lattice, as a stoichiometric and nonpolar one whose ending the learned potential PET-MAD chose. Both its sides were relaxed in r²SCAN+rVV10 before its lowest atoms were held. For this record DFT relaxed all but the 56 held atoms of the slab's 192 (Ga₄₈F₁₄₄), in a periodic cell of 14.21 by 14.21 Å at 86° (2.01 nm²) that is 30 Å high.", "dft": "Plane-wave PAW DFT in our DFT code, with a cutoff of 570 eV (around which the plane waves fade out), the Γ point alone, Gaussian smearing of 0.02 eV and a dipole correction. Each gas is one molecule in a box, at the same cutoff. Structures were converged on r²SCAN+rVV10's own forces, to 0.03 eV/Å unless a doubt says otherwise, by our optimiser, in which a learned potential only chooses the next point. Each energy is then a single point with a search for lower electronic states, magnetic ones included. The values in HSE06-D3(BJ), rev-vdW-DF2, RPBE and ωB97M-V are such single points on r²SCAN+rVV10's structures, and not those methods' own minima or saddles. RPBE has no dispersion term, so can put a state that dispersion binds, as it does a large adsorbed molecule, far too high.", "search": "Each changed surface was searched with the potential PET-MAD-S 1.6, learned from r²SCAN without spin, with D3(BJ) added, in 144 to 816 relaxations from random starts, short hot dynamics, ligands placed anew and hops of anions. Only forms in which every ligand is whole and bonded to the reacting atom, and no other metal atom has moved by over 1.6 Å, were counted. Those counts include a deeper search, from new starts and with more moves of anions, for the surface with 2 Me₂amd on its Ga atom and 2 F fewer and the surface without its Ga atom and 3 F. The vacancy was also searched without the limit on moves. More starts were then made from these states' forms and their relatives' (with other ligands, or more or fewer, on this slab or a like one), and most were first relaxed and ranked with a second learned potential. Such a start led DFT to the given form of [the surface with 2 Me₂amd on its Ga atom and 2 F fewer] and [the surface without its Ga atom and 3 F, with its other metal atoms free to change sites]. This record's counts and times leave out that ranking, and the starts that weren't kept. Molecules' shapes and spins were searched with the learned potential OrbMol-v2. DFT relaxed the lowest one or few of each, and its own lowest is given. A lower form may exist.", "crystal": "The bulk crystal is GaF₃ in the space group R-3c, relaxed in r²SCAN+rVV10, with a 5×5×5 mesh of k-points."}, "known_errors": ["This sort missed our check against the temperatures at which chlorosilanes and TiCl₄ begin to etch fluoride powders, which tests only an order. Over 17 cases, the energy of an atom's whole removal from one flat face in r²SCAN+rVV10 put 28 of 38 like pairs (74%) in the measured order, where the mark was 75% and chance gives 50%. Those cases rest on seven slabs, and no other ligand or sort of surface was tested.", "A search with twice the effort and another seed led DFT to a form of one of the changed surfaces over 0.1 eV lower in 11 of 46 repeated cases (by up to 1.33 eV). Those repeats were made without any deeper search. On halides, slabs with 1.5 to 2.1 times the atoms changed 12 cases' energies by 0.076 eV on average (2.1% of their mean size), and by at most 0.22. VASP, on the same structures and where it found the same total moments, changed 26 cases' energies by 0.035 eV on average (1.3% of their mean size), and by at most 0.18. A finer k-mesh changed 24 cases' energies by 0.007 eV on average (0.2% of their mean size), and by at most 0.08.", "With two or more ligands on the atom, one search alone can miss a far lower form. ", "Molecules and crystals passed our check of the changes between like cases, against measured or tabulated enthalpies, which include the vibrations that these energies lack. r²SCAN+rVV10's mean errors, with their shares of the enthalpies' mean size, were 0.17 eV (5%) for 19 sublimations of halides, 0.10 eV (9%) for 13 gaseous dimers and adducts, 0.31 eV (33%) for 9 gas reactions that each exchange two to four F for Cl (half of it from InF₃ alone) and 0.33 eV (35%) for 4 reactions that form gaseous acetylacetonates. In the first two groups its values mostly lie above the enthalpies. On r²SCAN+rVV10's structures the four shares were 4, 8, 50 and 52% in HSE06-D3(BJ); 11, 10, 39 and 46% in rev-vdW-DF2; 43, 42, 41 and 53% in RPBE; 4, 5, 35 and 24% in ωB97M-V.", "Energies are electronic ones, extrapolated to no smearing, with no zero-point, thermal or entropy terms and no spin–orbit coupling. They hold for this slab and coverage, and the slab's size wasn't varied for this case.", "These are differences between minima. No barrier was calculated, nor any decomposition of the ligands, and each gas is the one written molecule, though some would condense or form larger ones."], "values": [{"quantity": "energy to take up the last ligand from its acid", "definition": "[the surface with 1 Me₂amd on its Ga atom and 1 F fewer] + H(Me₂amd) → [the surface with 2 Me₂amd on its Ga atom and 2 F fewer] + HF", "eV": {"r²SCAN+rVV10": 0.59, "HSE06-D3(BJ)": 0.81, "rev-vdW-DF2": 0.66, "ωB97M-V": 0.48}}, {"quantity": "energy for the atom to leave with its ligands", "definition": "[the surface with 2 Me₂amd on its Ga atom and 2 F fewer] → [the surface without its Ga atom and 3 F] + GaF(Me₂amd)₂", "eV": {"r²SCAN+rVV10": 5.25, "HSE06-D3(BJ)": 4.36, "rev-vdW-DF2": 4.09, "ωB97M-V": 5.23}}, {"quantity": "energy for the atom to leave as its plain halide", "definition": "[the starting surface] → [the surface without its Ga atom and 3 F] + GaF₃", "eV": {"r²SCAN+rVV10": 4.76, "HSE06-D3(BJ)": 4.23, "rev-vdW-DF2": 3.73, "RPBE": 2.28, "ωB97M-V": 4.55}, "agreement": "The 4 methods with dispersion agree on the sign, and span 1.03 eV, or 22% of r²SCAN+rVV10's value. RPBE, without dispersion, has the same sign as r²SCAN+rVV10."}, {"quantity": "energy of the whole removal from this site", "definition": "[the starting surface] + 2 H(Me₂amd) → [the surface without its Ga atom and 3 F] + GaF(Me₂amd)₂ + 2 HF", "eV": {"r²SCAN+rVV10": 4.28, "HSE06-D3(BJ)": 3.69, "rev-vdW-DF2": 3.33, "RPBE": 2.25, "ωB97M-V": 4.1}, "agreement": "The 4 methods with dispersion agree on the sign, and span 0.95 eV, or 22% of r²SCAN+rVV10's value. RPBE, without dispersion, has the same sign as r²SCAN+rVV10."}, {"quantity": "energy of the vacancy's healing", "definition": "[the surface without its Ga atom and 3 F] → [the surface without its Ga atom and 3 F, with its other metal atoms free to change sites]", "eV": {"r²SCAN+rVV10": -1.06, "HSE06-D3(BJ)": -1.05, "rev-vdW-DF2": -1.06, "RPBE": -1.36, "ωB97M-V": -1.1}, "agreement": "The 4 methods with dispersion agree on the sign, and span 0.05 eV, or 5% of r²SCAN+rVV10's value. RPBE, without dispersion, has the same sign as r²SCAN+rVV10."}, {"quantity": "energy of the whole removal from the bulk crystal", "definition": "[one Ga atom's share of the bulk crystal] + 2 H(Me₂amd) → GaF(Me₂amd)₂ + 2 HF", "eV": {"r²SCAN+rVV10": 2.45, "HSE06-D3(BJ)": 1.98, "rev-vdW-DF2": 1.81, "RPBE": 1.11, "ωB97M-V": 2.3}, "agreement": "The 4 methods with dispersion agree on the sign, and span 0.64 eV, or 26% of r²SCAN+rVV10's value. RPBE, without dispersion, has the same sign as r²SCAN+rVV10."}], "notes": ["In the search for the surface with 2 Me₂amd on its Ga atom and 2 F fewer, the learned potential met a form 2.88 eV below the given one, in which a ligand broke up or bonded to another atom than a metal's, and which DFT didn't calculate. That form was passed over, so the state may be metastable.", "The energies of leaving and removal are to the vacancy at the atom's own site. Adding the energy of healing gives them once its neighbours have moved."], "states": {"about": "All of these are r²SCAN+rVV10's, unless a key names another method. An atom's number is its place in the cell, and a bonded neighbour is any atom within about 1.3 times the sum of the covalent radii. A slab's gap and edges are those of the whole thin slab at its k-points, surface states and underside included, so they aren't the material's own. Where a molecule has no bound empty level, its LUMO is a state of its box. The dipole is the whole cell's, and is positive where its positive end is on top. Numbers differ from state to state. Positions are those of the reacting atom, its ligands and their bonded neighbours, or of the atoms around a vacancy, with the vacuum along +z.", "each": [{"state": "the starting surface", "formula": "Ga₄₈F₁₄₄", "bonded_neighbours_Å": {"Ga44": "F173 1.83, F96 1.84, F172 1.84, F171 1.85, F175 1.85"}, "bonds_that_tie_it_to_the_surface_Å": {"Ga44": [1.83, 1.84, 1.84, 1.85, 1.85]}, "bader_charges_e": {"Ga44": 2.23}, "gap_eV": {"r²SCAN+rVV10": 4.49, "HSE06-D3(BJ)": 6.03}, "band_edges_from_the_vacuum_eV": {"r²SCAN+rVV10": {"highest_filled": -10.25, "lowest_empty": -5.76}, "HSE06-D3(BJ)": {"highest_filled": -11.43, "lowest_empty": -5.4}}, "dipole_e_Å": 0.0, "positions_Å": "Ga44 1.17 7.77 14.68; F96 -0.48 7.32 15.37; F171 2.97 8.10 14.45; F172 1.01 9.45 15.44; F173 0.60 8.18 12.99; F175 1.55 5.98 14.48"}, {"state": "the surface with 1 Me₂amd on its Ga atom and 1 F fewer", "formula": "Ga₄₈C₄H₉N₂F₁₄₃", "other_starts_relaxed_by_dft_lie_higher_by_eV": [0.0, 0.0, 0.22], "bonded_neighbours_Å": {"Ga44": "F96 1.90, F181 1.90, F171 1.92, F174 1.92, F172 1.98, N192 1.96"}, "bonds_that_tie_it_to_the_surface_Å": {"Ga44": [1.9, 1.9, 1.92, 1.92, 1.98]}, "ligands'_bonds_to_metal_atoms_Å": ["Me₂amd: N192–Ga44 1.96, N196–Ga46 1.91"], "rise_from_its_starting_place_Å": 0.31, "bader_charges_e": {"Ga44": 2.15, "N192": -1.29, "N196": -1.31, "sum over the ligands": -0.37}, "gap_eV": {"r²SCAN+rVV10": 2.21, "HSE06-D3(BJ)": 3.21}, "dipole_e_Å": 1.25}, {"state": "the surface with 2 Me₂amd on its Ga atom and 2 F fewer", "formula": "Ga₄₈C₈H₁₈N₄F₁₄₂", "other_starts_relaxed_by_dft_lie_higher_by_eV": [0.2, 0.34, 0.44, 0.47, 0.69, 0.8], "bonded_neighbours_Å": {"Ga44": "F96 1.89, F171 1.90, F174 1.95, F172 2.07, N191 2.05, N206 2.21"}, "bonds_that_tie_it_to_the_surface_Å": {"Ga44": [1.89, 1.9, 1.95, 2.07]}, "ligands'_bonds_to_metal_atoms_Å": ["Me₂amd: N191–Ga44 2.05, N195–Ga45 1.93", "Me₂amd: N206–Ga44 2.21, N206–Ga48 2.09, N210–Ga29 1.99"], "rise_from_its_starting_place_Å": 0.58, "bader_charges_e": {"Ga44": 2.07, "N191": -1.27, "N195": -1.32, "N206": -1.18, "N210": -1.3, "sum over the ligands": -0.75}, "gap_eV": {"r²SCAN+rVV10": 2.64, "HSE06-D3(BJ)": 3.66}, "band_edges_from_the_vacuum_eV": {"r²SCAN+rVV10": {"highest_filled": -6.41, "lowest_empty": -3.77}, "HSE06-D3(BJ)": {"highest_filled": -7.03, "lowest_empty": -3.38}}, "dipole_e_Å": 2.25, "positions_Å": "Ga29 -1.92 11.21 14.82; Ga44 1.23 7.62 15.27; Ga45 0.91 4.26 14.96; Ga48 1.44 11.34 15.08; F96 -0.62 7.27 15.46; F171 2.99 8.14 14.77; F172 0.76 8.09 13.31; F174 1.49 5.93 14.34; N191 1.63 6.57 16.97; C192 2.79 6.80 17.85; C193 0.80 5.63 17.47; C194 0.54 5.54 18.95; N195 0.20 4.75 16.69; C196 -0.90 3.94 17.22; H197 3.29 5.85 18.06; H198 2.53 7.26 18.81; H199 3.51 7.44 17.37; H200 -0.53 5.50 19.12; H201 0.95 6.38 19.49; H202 0.97 4.62 19.36; H203 -1.23 3.22 16.48; H204 -0.59 3.34 18.08; H205 -1.74 4.57 17.52; N206 0.91 9.63 16.15; C207 2.01 9.68 17.21; C208 -0.30 9.80 16.91; C209 -0.45 9.00 18.17; N210 -1.24 10.64 16.61; C211 -2.25 10.94 17.64; H212 2.96 9.44 16.74; H213 1.83 8.96 17.99; H214 2.06 10.68 17.63; H215 -0.12 9.57 19.05; H216 0.14 8.09 18.11; H217 -1.49 8.74 18.30; H218 -2.74 11.87 17.37; H219 -3.00 10.15 17.69; H220 -1.78 11.07 18.61"}, {"state": "H(Me₂amd)", "formula": "C₄H₁₀N₂", "other_starts_relaxed_by_dft_lie_higher_by_eV": [0.05], "bonded_neighbours_Å": {"H1": "N2 1.00"}, "bader_charges_e": {"H1": 0.39, "N6": -1.24}}, {"state": "HF", "formula": "HF", "bonded_neighbours_Å": {"H1": "F2 0.92"}, "bader_charges_e": {"H1": 0.72, "F2": -0.72}}, {"state": "the surface without its Ga atom and 3 F", "formula": "Ga₄₇F₁₄₁", "other_starts_relaxed_by_dft_lie_higher_by_eV": [0.08, 0.1, 0.12, 0.19], "bonded_neighbours_Å": {"F170": "Ga40 1.77", "F172": "Ga44 1.72", "F95": "Ga15 1.73", "Ga47": "F180 1.72, F158 1.84, F173 1.89, F166 1.92, F76 1.93", "Ga44": "F172 1.72, F168 1.85, F169 1.89, F98 1.91, F171 1.92", "Ga45": "F179 1.72, F140 1.83, F127 1.86, F148 1.94, F167 1.97", "Ga31": "F174 1.86, F138 1.87, F141 1.90, F139 1.91, F137 1.92, F140 1.94"}, "gap_eV": {"r²SCAN+rVV10": 4.33, "HSE06-D3(BJ)": 5.87}, "dipole_e_Å": 0.64, "positions_Å": "Ga31 8.52 7.81 14.83; Ga44 1.09 4.17 14.93; Ga45 5.00 7.67 15.12; Ga47 1.45 11.27 14.92; F95 12.64 7.85 16.36; F170 0.66 8.26 12.97; F172 1.39 5.84 15.25"}, {"state": "GaF(Me₂amd)₂", "formula": "GaC₈H₁₈N₄F", "bonded_neighbours_Å": {"Ga1": "F2 1.77, N18 1.96, N7 1.96, N22 2.09, N3 2.09, C20 2.45, C5 2.45"}, "bader_charges_e": {"Ga1": 1.9, "F2": -0.77, "N3": -1.32, "N7": -1.33, "N18": -1.33, "N22": -1.32}, "homo_lumo_gap_eV": {"r²SCAN+rVV10": 4.4, "HSE06-D3(BJ)": 4.86}, "positions_Å": "Ga1 9.34 10.39 9.50; F2 9.04 11.67 8.31; N3 8.62 11.27 11.25; C4 7.52 11.95 11.88; C5 9.84 11.25 11.74; C6 10.27 11.78 13.07; N7 10.70 10.69 10.88; C8 12.08 10.43 11.17; H9 7.20 11.46 12.81; H10 7.73 13.00 12.10; H11 6.67 11.93 11.20; H12 10.99 12.59 12.94; H13 10.76 11.00 13.64; H14 9.42 12.16 13.64; H15 12.53 9.91 10.33; H16 12.66 11.35 11.34; H17 12.22 9.79 12.06; N18 8.29 8.73 9.37; C19 7.11 8.10 9.90; C20 9.15 8.14 8.54; C21 8.93 6.77 7.99; N22 10.19 8.91 8.30; C23 11.22 8.60 7.34; H24 6.38 7.85 9.12; H25 7.34 7.18 10.45; H26 6.63 8.79 10.59; H27 8.77 6.06 8.80; H28 9.76 6.44 7.38; H29 8.02 6.76 7.38; H30 11.87 9.46 7.23; H31 11.84 7.75 7.64; H32 10.81 8.38 6.34"}, {"state": "GaF₃", "formula": "GaF₃", "bonded_neighbours_Å": {"Ga1": "F4 1.72, F2 1.72, F3 1.72"}, "bader_charges_e": {"Ga1": 2.07, "F4": -0.69}}, {"state": "the surface without its Ga atom and 3 F, with its other metal atoms free to change sites", "formula": "Ga₄₇F₁₄₁", "other_starts_relaxed_by_dft_lie_higher_by_eV": [0.74, 0.94, 0.95, 1.15, 1.26], "bonded_neighbours_Å": {"F172": "Ga45 1.95, Ga44 1.96", "Ga45": "F95 1.85, F170 1.86, F169 1.90, F172 1.95, F97 1.98, F96 1.99", "F169": "Ga45 1.90, Ga47 1.97", "F170": "Ga45 1.86, Ga40 1.89", "F95": "Ga45 1.85, Ga15 1.92", "Ga15": "F174 1.71, F179 1.89, F99 1.90, F177 1.91, F95 1.92", "Ga31": "F139 1.72, F138 1.84, F137 1.90, F166 1.91, F127 2.01", "Ga16": "F102 1.85, F101 1.87, F100 1.89, F177 1.90, F99 1.91, F98 1.93"}, "gap_eV": {"r²SCAN+rVV10": 4.44, "HSE06-D3(BJ)": 5.98}, "dipole_e_Å": 0.3}]}, "run_times": ["r²SCAN+rVV10 relaxation in our DFT code, with the learned potential PET-MAD choosing the steps, 23 runs (188 to 220 atoms): 59 to 1,498 s each on 16 vCPUs (AMD EPYC, AMD EPYC 9755, Intel Xeon).", "r²SCAN+rVV10 single point in our DFT code, with a search for lower electronic states, 23 runs (188 to 220 atoms): 98 to 503 s each on 16 vCPUs (AMD EPYC, AMD EPYC 9755, Intel Xeon).", "search for low forms with the learned potential PET-MAD and D3(BJ), 7 runs (188 to 220 atoms): 2,524 to 12,610 s each on 16 vCPUs (AMD EPYC, Intel Xeon).", "search for low forms with the learned potential PET-MAD and D3(BJ) (192 atoms): 2,441 s on 32 vCPUs (Intel Xeon).", "rev-vdW-DF2 single point in our DFT code, with a search for lower electronic states, 5 runs (188 to 220 atoms): 71 to 423 s each on 16 vCPUs (AMD EPYC, AMD EPYC 9755, Intel Xeon).", "RPBE single point in our DFT code, with a search for lower electronic states, 5 runs (188 to 220 atoms): 50 to 243 s each on 16 vCPUs (AMD EPYC, AMD EPYC 9755, Intel Xeon).", "HSE06-D3(BJ) single point in our DFT code, with a search for lower electronic states, 2 runs (188 to 192 atoms): 20 to 21 s each on one H200.", "ωB97M-V single point in our DFT code, with a search for lower electronic states (192 atoms): 58 s on one H200.", "HSE06-D3(BJ) single point in our DFT code, with a search for lower electronic states (206 atoms): 892 s on 16 vCPUs (Intel Xeon).", "a run of our DFT code that needed more memory (206 atoms): 1,221 s on 16 vCPUs (Intel Xeon).", "ωB97M-V single point in our DFT code, with a search for lower electronic states (206 atoms): 1,953 s on 32 vCPUs (AMD EPYC).", "HSE06-D3(BJ) single point in our DFT code, with a search for lower electronic states, 2 runs (188 to 220 atoms): 21 to 26 s each on one H100.", "ωB97M-V single point in our DFT code, with a search for lower electronic states, 3 runs (188 to 220 atoms): 59 to 79 s each on one H100.", "search for a molecule's low forms with the learned potential OrbMol-v2, 4 runs (2 to 32 atoms): 16 to 172 s each on 8 vCPUs (AMD EPYC).", "r²SCAN+rVV10 relaxation of a molecule in our DFT code, with the learned potential OrbMol-v2 choosing the steps, 5 runs (2 to 32 atoms): 12 to 82 s each on 16 vCPUs (AMD EPYC).", "r²SCAN+rVV10 single point of a molecule in our DFT code, with a search for lower electronic states, 4 runs (2 to 16 atoms): 29 to 47 s each on 8 vCPUs (AMD EPYC).", "rev-vdW-DF2 single point of a molecule in our DFT code, with a search for lower electronic states, 3 runs (2 to 16 atoms): 18 to 47 s each on 8 vCPUs (AMD EPYC).", "RPBE single point of a molecule in our DFT code, with a search for lower electronic states, 3 runs (2 to 16 atoms): 9 to 29 s each on 8 vCPUs (AMD EPYC).", "HSE06-D3(BJ) single point of a molecule in our DFT code, with a search for lower electronic states, 2 runs (16 to 32 atoms): 27 to 167 s each on 16 vCPUs (AMD EPYC, AMD EPYC 9755).", "ωB97M-V single point of a molecule in our DFT code, with a search for lower electronic states, 2 runs (16 to 32 atoms): 129 to 785 s each on 16 vCPUs (AMD EPYC, Intel Xeon).", "HSE06-D3(BJ) single point of a molecule in our DFT code, with a search for lower electronic states, 2 runs (2 to 4 atoms): 19 to 23 s each on 8 vCPUs (AMD EPYC).", "ωB97M-V single point of a molecule in our DFT code, with a search for lower electronic states, 2 runs (2 to 4 atoms): 61 to 66 s each on 8 vCPUs (AMD EPYC).", "r²SCAN+rVV10 single point of a molecule in our DFT code, with a search for lower electronic states (32 atoms): 63 s on 16 vCPUs (AMD EPYC).", "rev-vdW-DF2 single point of a molecule in our DFT code, with a search for lower electronic states (32 atoms): 87 s on 16 vCPUs (AMD EPYC 9755).", "RPBE single point of a molecule in our DFT code, with a search for lower electronic states (32 atoms): 81 s on 16 vCPUs (Intel Xeon).", "r²SCAN+rVV10 single point of the bulk crystal in our DFT code, with a search for lower electronic states (8 atoms): 5 s on 16 vCPUs (AMD EPYC).", "rev-vdW-DF2 single point of the bulk crystal in our DFT code, with a search for lower electronic states (8 atoms): 5 s on 16 vCPUs (AMD EPYC).", "RPBE single point of the bulk crystal in our DFT code, with a search for lower electronic states (8 atoms): 4 s on 16 vCPUs (AMD EPYC).", "HSE06-D3(BJ) single point of the bulk crystal in our DFT code, with a search for lower electronic states (8 atoms): 56 s on 16 vCPUs (AMD EPYC).", "ωB97M-V single point of the bulk crystal in our DFT code, with a search for lower electronic states (8 atoms): 18 s on one H200."]}